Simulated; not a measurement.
{"formula": "In2(C2O4)(SeO3)2·4H2O", "space_group": "P-1", "property": "orbital make-up of the electronic states", "method": {"name": "r²SCAN+rVV10, with Löwdin's projections of the states", "program": "our DFT code", "known_error": "In our tests on 61 crystals, our DFT code and VASP agreed within 0.05 eV on a centre and 1 point on a share nine times in ten, but another choice of orbitals often changes a share by 10 to 60% of itself, and typically moves a centre by 0.1 eV, or by 0.3 for an early metal's d and 0.7 for a metal's p."}, "notes": ["Our DFT code projects the states on free atoms' orbitals, made orthogonal by Löwdin's method, and our own script averages over energy, so counts and shares are approximate.", "A shell's centre is the mean energy of the middle 80% of its filled states, over all its element's atoms, and its marks are the means around their 10% and 90% points. Its count includes its share of the bonds, so a formally empty shell has one too.", "Energies are from the valence-band top, and states are counted down to −12 eV, or −17 for In 5s. A shell may have gaps between its marks, so its centre is a mean and needn't be a level. Weight in a distant band can pull a mark far out, and the centre too.", "The shares of the highest filled and the lowest empty state are means over any states that are degenerate with them. Those within 0.3 eV can differ, since a flatter band nearby can outweigh that state.", "The rest of the states lies in shells that aren't named, such as most elements' outer s, or in no orbital, as between the atoms.", "These states are calculated without spin–orbit coupling, which would split In 5p and Se 4p.", "The remaining notes are on the crystal's structure and ground state.", "The gap in r²SCAN+rVV10 is typically 20 to 30% too narrow, by our tests."], "caution": "Some of these results are doubtful; see the notes after them.", "structure": {"cell": {"a": 5.192, "b": 6.742, "c": 9.393, "alpha": 102.73, "beta": 102.87, "gamma": 105.68}, "sites": [["In", "2i", 0.1153, 0.0386, 0.3283], ["H", "2i", 0.1303, 0.6825, 0.7639], ["H", "2i", 0.1127, 0.4807, 0.908], ["H", "2i", 0.1969, 0.7042, 0.6075], ["H", "2i", 0.3808, 0.6902, 0.9914], ["C", "2i", 0.1476, 0.0824, 0.0182], ["Se", "2i", 0.4629, 0.6618, 0.3556], ["O", "2i", 0.0504, 0.6983, 0.6612], ["O", "2i", 0.1868, 0.6356, 0.9269], ["O", "2i", 0.2193, 0.1333, 0.9078], ["O", "2i", 0.2141, 0.1398, 0.5934], ["O", "2i", 0.2332, 0.7638, 0.2671], ["O", "2i", 0.2971, 0.1545, 0.1546], ["O", "2i", 0.4586, 0.7252, 0.5411]], "relaxed_in": "r²SCAN+rVV10", "starting_structure": "a calculated one from the Materials Project"}, "values": {"filled_shells": {"In 5s": {"electrons_per_atom": 0.6, "centre_eV": -5.75, "lower_mark_eV": -9.1, "upper_mark_eV": -2.3}, "In 5p": {"electrons_per_atom": 0.8, "centre_eV": -4.38, "lower_mark_eV": -8.1, "upper_mark_eV": -1.4}, "H 1s": {"electrons_per_atom": 0.4, "centre_eV": -7.07, "lower_mark_eV": -7.8, "upper_mark_eV": -4.0}, "C 2p": {"electrons_per_atom": 1.9, "centre_eV": -6.44, "lower_mark_eV": -10.7, "upper_mark_eV": -2.8}, "Se 4p": {"electrons_per_atom": 2.1, "centre_eV": -4.55, "lower_mark_eV": -6.5, "upper_mark_eV": -1.2}, "O 2p": {"electrons_per_atom": 4.8, "centre_eV": -3.16, "lower_mark_eV": -7.2, "upper_mark_eV": -0.8}}, "shares_within_0.3_eV_of_the_valence_band_top_percent": {"O 2p": 76, "Se 4p": 10, "C 2p": 2, "In 5p": 1, "the rest": 11}, "shares_within_0.3_eV_of_the_conduction_band_bottom_percent": {"O 2p": 46, "C 2p": 46, "In 5p": 1, "Se 4p": 1, "H 1s": 1, "the rest": 5}, "shares_of_the_highest_filled_state_percent": {"O 2p": 75, "Se 4p": 10, "C 2p": 2, "In 5p": 1, "the rest": 12}, "shares_of_the_lowest_empty_state_percent": {"O 2p": 46, "C 2p": 44, "In 5p": 1, "H 1s": 1, "Se 4p": 1, "the rest": 7}}, "ground_state": {"method": "r²SCAN+rVV10", "program": "our DFT code", "energy_above_hull_meV_per_atom": 37, "magnetic_order": "none"}, "notes_on_the_results": {"notes": ["What a shell has below the lowest energy that is counted, as in the 2s bands of N, O and F, is left out, so its count can be short. That limit may run through a band here, so the marks and centres of C 2p may depend on it."]}, "run_times": {"this_property": ["Our DFT code, r²SCAN+rVV10 single point with density of states (28 atoms, 72 k-points, 756-point k-mesh for the density of states): 67 s on 16 vCPUs (AMD EPYC)."]}}